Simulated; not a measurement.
{"formula": "SrY2Pd3", "space_group": "P4/mmm", "property": "orbital make-up of the electronic states", "method": {"name": "r²SCAN, with Löwdin's projections of the states", "program": "our DFT code", "known_error": "In our tests on 61 crystals, our DFT code and VASP agreed within 0.05 eV on a centre and 1 point on a share nine times in ten, but another choice of orbitals often changes a share by 10 to 60% of itself, and typically moves a centre by 0.1 eV, or by 0.3 for an early metal's d and 0.7 for a metal's p."}, "notes": ["Our DFT code projects the states on free atoms' orbitals, made orthogonal by Löwdin's method, and our own script averages over energy, so counts and shares are approximate.", "A shell's centre is the mean energy of the middle 80% of its filled states, over all its element's atoms, and its marks are the means around their 10% and 90% points. Its count includes its share of the bonds, so a formally empty shell has one too.", "Energies are from the Fermi level, and states are counted down to −12 eV, or −17 for Y 4d. A shell may have gaps between its marks, so its centre is a mean and needn't be a level. Weight in a distant band can pull a mark far out, and the centre too.", "Densities of states are of both spins, and are converged to about 5%, except beside narrow peaks and in dips. Those at the Fermi level are averaged over about 0.1 eV, so beside a steep edge they take in its tail.", "The rest of the states lies in shells that aren't named, such as most elements' outer s, or in no orbital, as between the atoms. Most metals' empty p shells aren't projected on, so their neighbours' counts and shares take in part of that weight.", "The empty d shell of Sr is projected on for the shares, and not for the counts.", "The d shells of Sr and Y are wide enough to take in part of the neighbours' states, so their weight in the filled states and at the Fermi level can be too high."], "structure": {"cell": {"a": 3.558, "c": 10.819}, "sites": [["Sr", "1a", 0, 0, 0], ["Y", "2g", 0, 0, 0.3402], ["Pd", "1d", 0.5, 0.5, 0.5], ["Pd", "2h", 0.5, 0.5, 0.202]], "relaxed_in": "r²SCAN", "starting_structure": "a calculated one from the Alexandria database"}, "values": {"filled_shells": {"Y 4d": {"electrons_per_atom": 2.0, "centre_eV": -2.48, "lower_mark_eV": -4.1, "upper_mark_eV": -0.3}, "Pd 4d": {"electrons_per_atom": 9.4, "centre_eV": -3.21, "lower_mark_eV": -4.0, "upper_mark_eV": -2.3}}, "states_at_the_fermi_level_per_eV_per_atom": 0.56, "mean_states_per_eV_per_atom_in_ranges_from_the_fermi_level": {"−1.5 to 0 eV": 0.44, "−0.3 to 0 eV": 0.52, "0 to 0.3 eV": 0.61, "0 to 1.5 eV": 0.73}, "shares_at_the_fermi_level_percent": {"Y 4d": 43, "Sr 4d": 18, "Pd 4d": 12, "the rest": 28}, "states_at_the_fermi_level_per_eV_per_atom_of_its_element": {"Sr 4d": 0.59, "Y 4d": 0.72, "Pd 4d": 0.13}}, "ground_state": {"method": "r²SCAN", "program": "our DFT code", "energy_above_hull_meV_per_atom": 23, "magnetic_order": "none"}, "notes_on_the_results": {"notes": ["Within 1.5 eV of the Fermi level the density of states, per eV and atom and averaged over about 0.1 eV, is highest (1.03) at +1.40 eV. Within 1.5 eV of the Fermi level it is lowest (0.28) at −0.80 eV."]}, "run_times": {"this_property": ["Our DFT code, r²SCAN single point with density of states, 2 runs (6 atoms, 400 k-points, 1,944-point k-mesh for the density of states): 40 to 42 s each on 4 vCPUs (AMD EPYC).", "Of these, the runs added for the analysis of the shells (methods run: r²SCAN) used 2.7 vCPU-minutes.", "Of these, the runs added for the analysis of the Fermi level (methods run: r²SCAN) used 2.8 vCPU-minutes.", "A calculation may also rest on runs that weren't added for it."]}}